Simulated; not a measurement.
{"material": "Pd₂Ge on AlGaN₂(0001)", "family": "contacts to nitride semiconductors", "design": {"semiconductor": "AlGaN2", "face": "(0001)", "contact": "Pd2Ge"}, "name": "Pd₂Ge on AlGaN₂(0001)", "semiconductor": "AlGaN2", "semiconductor_face": "(0001)", "contact": "Pd2Ge", "contact_structure": "Fe₂P type", "contact_space_group": "P-62m", "spin": "none, so any magnetic order is left out", "terminating_element": null, "segregated_element": null, "method": "Periodic cells of alternating semiconductor and contact, each with two interfaces and its own orientation of the contact, which takes the strain. The learned potential PET-MAD chose each cell's endings and arrangement. Our DFT code then relaxed all but the semiconductor's middle in r²SCAN (PAW, 480 eV). A barrier joins r²SCAN's Fermi level to the bulk's HSE06 band edges through the electrostatic potential in that middle, with spin–orbit coupling in the valence edge. It is the named face's, and the interface energy is the mean of that face's and the opposite one's. The interface energy is against the bulk semiconductor and the strained contact, whose strain energy is the learned potential's, at the chemical potentials given, which are in the middle of any range that is left free, and against the pure element for any added atoms. That with no reservoir has each cell at the potentials that favour it least, of those that the two crystals allow with the difference between the two mixed elements held as given. A relaxation has settled once its forces are under 0.12 eV/Å and the next step promises under 0.03 eV, or once they are under 0.35 eV/Å and two steps have gained under 0.03 eV.", "check_against_measurements": {"summary": "This method failed its comparison with measurements on such contacts. Against published electron barriers of 13 contacts on GaN and AlN, it was 1.16 eV off (root mean square), though studies of n-type and p-type layers differ by more than that among themselves. Within one study, the difference between two contacts was 1.00 eV off, which is worse than the 0.42 eV of predicting none. AlGaN₂, BN, most compounds and interface energies are unchecked. That comparison came before the search was made to favour stoichiometric faces, and a rerun of most of its cases was still worse than predicting none. The calculated gaps of GaN and AlN are 3.15 and 5.61 eV, against a measured 3.43 (Liu et al., MRS Proceedings) and 6.02 (Physical Review B 82, 075208, 2010). So these values are this method's, and aren't known to be a real contact's.", "properties": {}}, "notes": ["across this face the ordered alloy is a stack of pure planes, and each face is tried with only three of its four endings, so which parent compound's layer the contact meets, and a surplus of up to a plane, needn't be a preference", "on this polar face the barrier is rough, as the potential's slope in the semiconductor's middle is followed in a straight line to the face", "every interface is clean and at 0 K; the search lets the outer 3 to 4 Å of each crystal mix, which for a reactive metal can take up most or all of the contact, as that may be only 11 Å thick", "the search is short and can miss the lowest arrangement, and the barriers have no image lowering or band bending", "the k-mesh is shifted to leave out the zone's centre, so states at a band's very edge aren't sampled; a negative barrier means that the Fermi level lies in the band, and its size is rough", "VASP supplied the band edges' small steps from the k-mesh to the true extrema, and the spin–orbit shift", "the two mixed elements' chemical potentials differ as the energies of formation of AlN and GaN do, or as nearly as the contact allows", "in choosing the cells, any more or less N than a stoichiometric face has was priced at whichever end of the semiconductor's range of chemical potentials favours it least", "AlGaN₂ is an ordered crystal, which stands for the alloy with equal parts", "the search could add or remove outer atoms, so the element that meets the contact needn't be the one that usually ends this face"], "electron_barrier_eV": 1.98, "hole_barrier_eV": 2.2, "hse06_band_gap_eV": 4.18, "interface_energy_J_per_m2": 1.84, "interface_energy_with_no_reservoir_J_per_m2": 1.86, "values_are": "means over the cells", "cells_without_a_result": 0, "barrier_standard_error_eV": 0.19, "barrier_standard_error_is": "from the 0.27 eV by which such a contact's cells usually scatter", "chemical_potentials_against_the_elements_eV": {"Al": -2.6, "Ga": -0.65, "N": -0.65, "Pd": -0.4, "Ge": -0.8}, "cells": [{"contact_face": "(10-10)", "contact_strains_percent": [3.9, -5.9], "area_angstrom2": 68.5, "formula": "Al32Ga40Ge27N72Pd53", "electron_barrier_eV": 1.81, "hole_barrier_eV": 2.37, "interface_energy_J_per_m2": 1.89, "rough_electron_barrier_at_the_opposite_face_eV": 2.55, "k_mesh": [4, 4, 1], "largest_force_eV_per_angstrom": 0.113, "relaxation_settled": true, "thickest_mixed_layer_angstrom": 0.0, "contact_atoms": 80, "contact_atoms_over_3.6_angstrom_from_the_semiconductors": 62, "structure_from_the_learned_potential": {"lattice_angstrom": [[6.291, 0.0, 0.0], [0.0, 10.896, 0.0], [-2.875, -5.476, 41.227]], "species": ["Pd", "Pd", "Ge", "Ge", "Pd", "Ge", "Pd", "Pd", "Pd", "Pd", "Pd", "Pd", "Pd", "Pd", "Ge", "Ge", "Ge", "N", "N", "N", "N", "N", "N", "N", "N", "Ga", "Ga", "Ga", "Ga", "Ga", "Ga", "Ga", "Ga", "N", "N", "N", "N", "N", "N", "N", "N", "Al", "Al", "Al", "Al", "Al", "Al", "Al", "Al", "N", "N", "N", "N", "N", "N", "N", "N", "Ga", "Ga", "Ga", "Ga", "Ga", "Ga", "Ga", "Ga", "N", "N", "N", "N", "N", "N", "N", "N", "Al", "Al", "Al", "Al", "Al", "Al", "Al", "Al", "N", "N", "N", "N", "N", "N", "N", "N", "Ga", "Ga", "Ga", "Ga", "Ga", "Ga", "Ga", "Ga", "N", "N", "N", "N", "N", "N", "N", "N", "Al", "Al", "Al", "Al", "Al", "Al", "Al", "Al", "N", "N", "N", "N", "N", "N", "N", "N", "Ga", "Ga", "Ga", "Ga", "Ga", "Ga", "Ga", "Ga", "N", "N", "N", "N", "N", "N", "N", "N", "Al", "Al", "Al", "Al", "Al", "Al", "Al", "Al", "N", "N", "N", "N", "N", "N", "N", "N", "Ga", "Ga", "Ga", "Ga", "Ga", "Ga", "Ga", "Ga", "Pd", "Pd", "Ge", "Ge", "Ge", "Pd", "Pd", "Pd", "Pd", "Pd", "Pd", "Pd", "Ge", "Ge", "Ge", "Pd", "Pd", "Pd", "Pd", "Pd", "Pd", "Ge", "Ge", "Ge", "Pd", "Pd", "Pd", "Pd", "Pd", "Pd", "Ge", "Ge", "Ge", "Pd", "Pd", "Pd", "Pd", "Pd", "Pd", "Ge", "Ge", "Ge", "Pd", "Pd", "Pd", "Pd", "Pd", "Pd", "Ge", "Ge", "Ge", "Pd", "Pd", "Pd", "Pd", "Pd", "Pd", "Ge", "Ge", "Ge", "Pd", "Pd", "Pd"], "cartesian_positions_angstrom": [[3.014, 2.793, -15.138], [3.597, 10.664, -15.098], [1.293, 6.822, -14.645], [1.279, 10.597, -14.375], [3.813, 6.813, -14.273], [0.872, 3.926, -14.465], [5.882, 8.695, -14.39], [5.954, 1.67, -14.54], [4.767, 4.153, -13.649], [1.891, 8.305, -12.692], [0.521, 5.695, -12.673], [2.077, 2.903, -12.57], [3.032, 0.012, -12.483], [-0.316, 10.754, -12.499], [2.942, 5.3, -12.404], [4.518, 2.028, -12.398], [4.368, 8.681, -12.414], [4.728, 2.642, -10.568], [3.155, 5.445, -10.53], [1.577, 8.187, -10.529], [4.68, 8.214, -10.575], [0.015, 5.458, -10.543], [6.259, 10.876, -10.398], [1.608, 2.737, -10.464], [3.124, 0.007, -10.371], [4.768, 4.511, -9.957], [0.0, 7.275, -9.953], [0.052, 1.8, -9.872], [3.119, 7.285, -9.873], [1.548, 9.974, -9.853], [1.539, 4.532, -9.837], [3.125, 1.812, -9.778], [4.697, 10.014, -9.767], [4.721, 4.526, -7.962], [6.277, 7.273, -7.945], [6.299, 1.824, -7.89], [3.15, 7.258, -7.918], [1.577, 4.55, -7.888], [1.567, 9.983, -7.866], [3.154, 1.822, -7.841], [4.709, 9.977, -7.835], [6.283, 5.458, -7.356], [1.562, 8.168, -7.335], [0.003, 0.002, -7.308], [1.573, 2.733, -7.304], [3.158, 5.441, -7.341], [4.732, 2.729, -7.316], [4.72, 8.16, -7.312], [3.132, 10.89, -7.291], [-0.003, 0.004, -5.415], [3.141, 0.002, -5.403], [1.57, 2.73, -5.415], [-0.005, 5.451, -5.45], [4.723, 2.732, -5.424], [3.151, 5.448, -5.443], [1.57, 8.163, -5.435], [4.716, 8.165, -5.422], [4.717, 9.986, -4.76], [1.568, 9.982, -4.76], [0.0, 1.819, -4.755], [4.721, 4.545, -4.762], [3.147, 1.822, -4.759], [1.571, 4.548, -4.769], [-0.001, 7.259, -4.762], [3.142, 7.26, -4.763], [4.718, 9.988, -2.798], [1.573, 9.988, -2.798], [0.0, 1.816, -2.798], [4.718, 4.54, -2.798], [3.145, 1.816, -2.798], [1.573, 4.54, -2.798], [0.0, 7.264, -2.798], [3.145, 7.264, -2.798], [0.0, 0.0, -2.226], [3.145, 0.0, -2.226], [1.573, 2.724, -2.226], [0.0, 5.448, -2.226], [4.718, 2.724, -2.226], [3.145, 5.448, -2.226], [1.573, 8.172, -2.226], [4.718, 8.172, -2.226], [0.0, 0.0, -0.334], [3.145, 0.0, -0.334], [1.573, 2.724, -0.334], [0.0, 5.448, -0.334], [4.718, 2.724, -0.334], [3.145, 5.448, -0.334], [1.573, 8.172, -0.334], [4.718, 8.172, -0.334], [4.718, 9.988, 0.334], [1.573, 9.988, 0.334], [0.0, 1.816, 0.334], [4.718, 4.54, 0.334], [3.145, 1.816, 0.334], [1.573, 4.54, 0.334], [0.0, 7.264, 0.334], [3.145, 7.264, 0.334], [4.718, 9.988, 2.3], [1.573, 9.988, 2.3], [0.0, 1.816, 2.3], [4.718, 4.54, 2.3], [3.145, 1.816, 2.3], [1.573, 4.54, 2.3], [0.0, 7.264, 2.3], [3.145, 7.264, 2.3], [0.0, 0.0, 2.872], [3.145, 0.0, 2.872], [1.573, 2.724, 2.872], [0.0, 5.448, 2.872], [4.718, 2.724, 2.872], [3.145, 5.448, 2.872], [1.573, 8.172, 2.872], [4.718, 8.172, 2.872], [-0.0, 0.001, 4.768], [3.142, -0.004, 4.773], [1.568, 2.726, 4.772], [0.002, 5.448, 4.768], [4.716, 2.724, 4.769], [3.143, 5.453, 4.773], [1.569, 8.173, 4.775], [4.719, 8.172, 4.769], [4.721, 9.988, 5.424], [1.567, 9.989, 5.433], [-0.004, 1.814, 5.423], [4.72, 4.543, 5.419], [3.142, 1.815, 5.417], [1.572, 4.544, 5.429], [-0.003, 7.261, 5.43], [3.146, 7.271, 5.426], [3.141, 1.813, 7.385], [4.727, 9.988, 7.392], [4.726, 4.545, 7.386], [3.15, 7.275, 7.4], [1.562, 9.988, 7.418], [1.576, 4.544, 7.41], [6.286, 7.251, 7.405], [6.281, 1.814, 7.4], [1.568, 2.717, 7.937], [6.276, 10.902, 7.981], [4.708, 2.735, 7.937], [1.565, 8.16, 7.953], [3.156, -0.005, 7.943], [3.163, 5.458, 7.938], [6.286, 5.44, 7.98], [4.726, 8.182, 7.967], [3.166, -0.015, 9.834], [1.56, 2.714, 9.843], [1.548, 8.151, 9.861], [4.681, 2.746, 9.833], [6.27, 10.919, 9.922], [3.185, 5.483, 9.841], [4.746, 8.194, 9.876], [6.293, 5.414, 9.913], [-0.052, 1.866, 10.52], [1.591, 9.979, 10.444], [6.269, 7.235, 10.565], [1.627, 4.545, 10.455], [3.142, 1.792, 10.502], [3.171, 7.295, 10.539], [4.691, 9.987, 10.675], [4.71, 4.526, 10.65], [3.19, 8.695, 12.776], [3.17, 5.029, 12.757], [1.488, 6.885, 12.93], [1.524, 3.226, 12.923], [1.484, 10.506, 12.959], [3.141, 1.44, 12.962], [5.374, 3.172, 12.886], [5.299, 6.873, 13.088], [5.259, 10.517, 13.19], [0.72, 1.43, 14.506], [0.759, 8.676, 14.503], [0.749, 5.047, 14.472], [4.641, 8.682, 14.85], [4.634, 4.964, 14.811], [4.645, 1.495, 14.922], [2.9, 6.842, 15.14], [2.77, 3.245, 15.306], [2.848, 10.492, 15.232], [5.97, 10.482, 16.486], [6.025, 3.251, 16.509], [5.979, 6.866, 16.462], [1.516, 8.653, 16.848], [1.513, 1.392, 16.845], [1.524, 5.114, 16.835], [3.891, 8.647, 17.231], [3.894, 1.424, 17.258], [3.908, 5.067, 17.216], [6.342, 8.668, 18.823], [6.344, 1.417, 18.817], [6.343, 5.059, 18.82], [4.672, 10.494, 18.785], [4.678, 3.245, 18.783], [4.68, 6.853, 18.817], [2.185, 10.487, 18.728], [2.178, 3.25, 18.722], [2.192, 6.846, 18.809], [3.844, 8.678, 20.316], [3.851, 1.447, 20.328], [3.861, 5.02, 20.359], [1.475, 8.719, 20.822], [1.487, 1.396, 20.812], [1.488, 5.029, 20.812], [5.92, 10.522, 21.09], [5.979, 3.205, 21.104], [5.983, 6.862, 21.149], [2.791, 10.544, 22.298], [2.73, 3.169, 22.379], [2.736, 6.871, 22.305], [4.633, 8.809, 22.634], [4.607, 1.442, 22.732], [4.62, 4.855, 22.686], [0.702, 8.87, 23.191], [0.686, 1.335, 23.196], [0.711, 4.919, 23.187], [3.128, 8.85, 24.583], [3.056, 1.282, 24.689], [3.208, 5.022, 24.695], [1.372, 10.434, 25.211], [1.495, 3.149, 24.798], [1.537, 6.892, 24.521], [5.3, 10.571, 24.719], [5.319, 3.101, 24.855], [5.163, 6.865, 24.093]]}, "structure_relaxed_in_r2scan": {"lattice_angstrom": [[6.291, 0.0, 0.0], [0.0, 10.896, 0.0], [-2.779, -5.506, 41.215]], "species": ["Pd", "Pd", "Ge", "Ge", "Pd", "Ge", "Pd", "Pd", "Pd", "Pd", "Pd", "Pd", "Pd", "Pd", "Ge", "Ge", "Ge", "N", "N", "N", "N", "N", "N", "N", "N", "Ga", "Ga", "Ga", "Ga", "Ga", "Ga", "Ga", "Ga", "N", "N", "N", "N", "N", "N", "N", "N", "Al", "Al", "Al", "Al", "Al", "Al", "Al", "Al", "N", "N", "N", "N", "N", "N", "N", "N", "Ga", "Ga", "Ga", "Ga", "Ga", "Ga", "Ga", "Ga", "N", "N", "N", "N", "N", "N", "N", "N", "Al", "Al", "Al", "Al", "Al", "Al", "Al", "Al", "N", "N", "N", "N", "N", "N", "N", "N", "Ga", "Ga", "Ga", "Ga", "Ga", "Ga", "Ga", "Ga", "N", "N", "N", "N", "N", "N", "N", "N", "Al", "Al", "Al", "Al", "Al", "Al", "Al", "Al", "N", "N", "N", "N", "N", "N", "N", "N", "Ga", "Ga", "Ga", "Ga", "Ga", "Ga", "Ga", "Ga", "N", "N", "N", "N", "N", "N", "N", "N", "Al", "Al", "Al", "Al", "Al", "Al", "Al", "Al", "N", "N", "N", "N", "N", "N", "N", "N", "Ga", "Ga", "Ga", "Ga", "Ga", "Ga", "Ga", "Ga", "Pd", "Pd", "Ge", "Ge", "Ge", "Pd", "Pd", "Pd", "Pd", "Pd", "Pd", "Pd", "Ge", "Ge", "Ge", "Pd", "Pd", "Pd", "Pd", "Pd", "Pd", "Ge", "Ge", "Ge", "Pd", "Pd", "Pd", "Pd", "Pd", "Pd", "Ge", "Ge", "Ge", "Pd", "Pd", "Pd", "Pd", "Pd", "Pd", "Ge", "Ge", "Ge", "Pd", "Pd", "Pd", "Pd", "Pd", "Pd", "Ge", "Ge", "Ge", "Pd", "Pd", "Pd", "Pd", "Pd", "Pd", "Ge", "Ge", "Ge", "Pd", "Pd", "Pd"], "cartesian_positions_angstrom": [[2.996, 2.87, -15.194], [3.566, 10.741, -15.05], [1.199, 6.76, -14.666], [1.227, 10.661, -14.388], [3.755, 6.834, -14.497], [0.846, 3.904, -14.53], [5.919, 8.688, -14.334], [5.871, 1.698, -14.526], [4.674, 4.187, -13.676], [1.999, 8.012, -12.643], [0.508, 5.553, -12.666], [2.087, 2.979, -12.583], [2.926, -0.012, -12.47], [-0.39, 10.797, -12.505], [2.979, 5.433, -12.403], [4.479, 2.048, -12.395], [4.394, 8.694, -12.389], [4.73, 2.643, -10.566], [3.172, 5.457, -10.524], [1.595, 8.174, -10.499], [4.693, 8.218, -10.554], [0.024, 5.455, -10.538], [6.27, 10.879, -10.41], [1.623, 2.743, -10.466], [3.127, 0.006, -10.365], [4.772, 4.508, -9.957], [0.012, 7.271, -9.947], [0.064, 1.804, -9.882], [3.138, 7.287, -9.843], [1.552, 9.966, -9.856], [1.556, 4.535, -9.848], [3.126, 1.81, -9.777], [4.706, 10.024, -9.767], [4.725, 4.523, -7.96], [6.283, 7.27, -7.938], [6.303, 1.822, -7.894], [3.158, 7.257, -7.895], [1.584, 4.551, -7.89], [1.569, 9.982, -7.863], [3.158, 1.819, -7.837], [4.714, 9.979, -7.832], [6.289, 5.456, -7.355], [1.566, 8.168, -7.329], [0.007, 0.004, -7.306], [1.576, 2.733, -7.307], [3.164, 5.439, -7.333], [4.736, 2.726, -7.314], [4.728, 8.163, -7.305], [3.135, 10.889, -7.29], [0.001, 0.005, -5.412], [3.144, 0.0, -5.402], [1.574, 2.73, -5.416], [-0.001, 5.45, -5.448], [4.726, 2.731, -5.42], [3.155, 5.445, -5.436], [1.573, 8.164, -5.429], [4.721, 8.167, -5.415], [4.72, 9.988, -4.76], [1.571, 9.983, -4.76], [0.004, 1.819, -4.757], [4.725, 4.543, -4.761], [3.15, 1.821, -4.761], [1.574, 4.546, -4.769], [0.002, 7.259, -4.762], [3.146, 7.26, -4.763], [4.718, 9.988, -2.798], [1.573, 9.988, -2.798], [0.0, 1.816, -2.798], [4.718, 4.54, -2.798], [3.145, 1.816, -2.798], [1.573, 4.54, -2.798], [0.0, 7.264, -2.798], [3.145, 7.264, -2.798], [0.0, 0.0, -2.226], [3.145, 0.0, -2.226], [1.573, 2.724, -2.226], [0.0, 5.448, -2.226], [4.718, 2.724, -2.226], [3.145, 5.448, -2.226], [1.573, 8.172, -2.226], [4.718, 8.172, -2.226], [0.0, 0.0, -0.334], [3.145, 0.0, -0.334], [1.573, 2.724, -0.334], [0.0, 5.448, -0.334], [4.718, 2.724, -0.334], [3.145, 5.448, -0.334], [1.573, 8.172, -0.334], [4.718, 8.172, -0.334], [4.718, 9.988, 0.334], [1.573, 9.988, 0.334], [0.0, 1.816, 0.334], [4.718, 4.54, 0.334], [3.145, 1.816, 0.334], [1.573, 4.54, 0.334], [0.0, 7.264, 0.334], [3.145, 7.264, 0.334], [4.718, 9.988, 2.3], [1.573, 9.988, 2.3], [0.0, 1.816, 2.3], [4.718, 4.54, 2.3], [3.145, 1.816, 2.3], [1.573, 4.54, 2.3], [0.0, 7.264, 2.3], [3.145, 7.264, 2.3], [0.0, 0.0, 2.872], [3.145, 0.0, 2.872], [1.573, 2.724, 2.872], [0.0, 5.448, 2.872], [4.718, 2.724, 2.872], [3.145, 5.448, 2.872], [1.573, 8.172, 2.872], [4.718, 8.172, 2.872], [0.001, 0.004, 4.768], [3.143, -0.002, 4.773], [1.57, 2.732, 4.771], [0.004, 5.455, 4.767], [4.718, 2.729, 4.768], [3.146, 5.458, 4.772], [1.571, 8.178, 4.776], [4.722, 8.175, 4.772], [4.723, 9.991, 5.428], [1.567, 9.992, 5.44], [-0.002, 1.817, 5.422], [4.722, 4.55, 5.418], [3.144, 1.818, 5.415], [1.574, 4.55, 5.428], [0.001, 7.266, 5.437], [3.148, 7.277, 5.433], [3.141, 1.819, 7.378], [4.727, 9.996, 7.393], [4.726, 4.556, 7.379], [3.152, 7.288, 7.405], [1.56, 9.997, 7.42], [1.579, 4.554, 7.403], [6.293, 7.262, 7.409], [6.283, 1.823, 7.39], [1.568, 2.729, 7.933], [6.275, 10.915, 7.996], [4.708, 2.744, 7.93], [1.568, 8.174, 7.98], [3.156, 0.001, 7.951], [3.164, 5.469, 7.949], [6.288, 5.45, 7.988], [4.732, 8.192, 7.984], [3.164, -0.01, 9.839], [1.561, 2.732, 9.831], [1.56, 8.171, 9.891], [4.674, 2.761, 9.816], [6.264, 10.952, 9.928], [3.19, 5.498, 9.846], [4.764, 8.21, 9.886], [6.296, 5.422, 9.907], [-0.055, 1.904, 10.529], [1.577, 10.009, 10.483], [6.284, 7.238, 10.603], [1.628, 4.558, 10.472], [3.136, 1.812, 10.481], [3.194, 7.305, 10.577], [4.694, 10.005, 10.706], [4.717, 4.533, 10.663], [3.144, 8.657, 12.792], [3.122, 5.033, 12.746], [1.416, 6.855, 12.96], [1.494, 3.199, 12.904], [1.437, 10.465, 13.005], [3.136, 1.382, 12.927], [5.331, 3.174, 12.889], [5.253, 6.832, 13.072], [5.229, 10.471, 13.211], [0.701, 1.428, 14.469], [0.713, 8.646, 14.517], [0.722, 4.995, 14.485], [4.595, 8.631, 14.864], [4.619, 4.989, 14.808], [4.634, 1.445, 14.932], [2.81, 6.828, 15.197], [2.802, 3.226, 15.245], [2.809, 10.47, 15.236], [5.985, 10.473, 16.48], [6.008, 3.217, 16.49], [5.989, 6.842, 16.468], [1.528, 8.642, 16.838], [1.522, 1.389, 16.812], [1.529, 5.063, 16.816], [3.892, 8.646, 17.239], [3.886, 1.402, 17.254], [3.903, 5.042, 17.207], [6.352, 8.65, 18.807], [6.359, 1.406, 18.8], [6.358, 5.043, 18.795], [4.697, 10.483, 18.774], [4.689, 3.23, 18.772], [4.69, 6.834, 18.802], [2.196, 10.472, 18.742], [2.195, 3.236, 18.719], [2.208, 6.838, 18.808], [3.86, 8.672, 20.305], [3.836, 1.417, 20.294], [3.861, 5.017, 20.343], [1.498, 8.704, 20.789], [1.482, 1.409, 20.809], [1.495, 4.995, 20.8], [5.936, 10.523, 21.091], [5.942, 3.206, 21.09], [5.99, 6.829, 21.12], [2.752, 10.55, 22.322], [2.772, 3.167, 22.363], [2.754, 6.848, 22.284], [4.612, 8.779, 22.616], [4.618, 1.408, 22.658], [4.626, 4.865, 22.68], [0.7, 8.782, 23.121], [0.673, 1.44, 23.199], [0.718, 4.885, 23.178], [3.126, 8.797, 24.589], [3.127, 1.362, 24.649], [3.22, 5.01, 24.704], [1.418, 10.484, 24.93], [1.52, 3.179, 24.863], [1.543, 6.862, 24.469], [5.298, 10.536, 24.607], [5.359, 3.162, 24.966], [5.175, 6.847, 24.091]]}}, {"contact_face": "(0001)", "contact_strains_percent": [-5.9, -5.9], "area_angstrom2": 34.3, "formula": "Al16Ga20Ge12N36Pd24", "electron_barrier_eV": 2.15, "hole_barrier_eV": 2.03, "interface_energy_J_per_m2": 1.79, "rough_electron_barrier_at_the_opposite_face_eV": 3.0, "k_mesh": [6, 6, 1], "largest_force_eV_per_angstrom": 0.118, "relaxation_settled": true, "thickest_mixed_layer_angstrom": 0.0, "contact_atoms": 36, "contact_atoms_over_3.6_angstrom_from_the_semiconductors": 26, "structure_from_the_learned_potential": {"lattice_angstrom": [[6.291, 0.0, 0.0], [-3.145, 5.448, 0.0], [-2.483, 0.359, 39.073]], "species": ["Ge", "Pd", "Pd", "Pd", "Ge", "Pd", "Pd", "Pd", "Ge", "N", "N", "N", "N", "Ga", "Ga", "Ga", "Ga", "N", "N", "N", "N", "Al", "Al", "Al", "Al", "N", "N", "N", "N", "Ga", "Ga", "Ga", "Ga", "N", "N", "N", "N", "Al", "Al", "Al", "Al", "N", "N", "N", "N", "Ga", "Ga", "Ga", "Ga", "N", "N", "N", "N", "Al", "Al", "Al", "Al", "N", "N", "N", "N", "Ga", "Ga", "Ga", "Ga", "N", "N", "N", "N", "Al", "Al", "Al", "Al", "N", "N", "N", "N", "Ga", "Ga", "Ga", "Ga", "Pd", "Pd", "Pd", "Ge", "Ge", "Ge", "Pd", "Pd", "Pd", "Pd", "Ge", "Pd", "Pd", "Ge", "Pd", "Ge", "Pd", "Pd", "Pd", "Ge", "Pd", "Pd", "Ge", "Pd", "Ge", "Pd", "Pd"], "cartesian_positions_angstrom": [[3.149, 1.812, -14.543], [0.735, 1.463, -14.47], [1.512, 5.345, -14.471], [-2.242, 4.077, -14.471], [0.002, 3.63, -13.61], [4.804, 2.016, -12.562], [2.492, 0.28, -12.562], [2.142, 3.148, -12.561], [6.294, -0.003, -12.373], [3.099, 0.009, -10.49], [4.731, 2.678, -10.489], [1.604, 2.757, -10.49], [3.145, 5.447, -10.474], [-1.558, 4.486, -9.865], [1.519, 4.554, -9.865], [0.039, 1.854, -9.865], [3.146, 1.815, -9.847], [0.014, 1.815, -7.894], [-1.58, 4.527, -7.894], [1.566, 4.551, -7.894], [3.145, 1.815, -7.872], [3.136, 0.0, -7.32], [4.722, 2.715, -7.321], [1.578, 2.731, -7.321], [3.145, 5.447, -7.327], [-0.001, 0.0, -5.43], [-1.571, 2.722, -5.424], [3.141, -0.001, -5.424], [1.572, 2.728, -5.424], [1.571, 4.543, -4.763], [3.145, 1.816, -4.764], [-1.575, 4.538, -4.763], [0.002, 1.816, -4.763], [1.573, 4.54, -2.798], [3.145, 1.816, -2.798], [-1.573, 4.54, -2.798], [0.0, 1.816, -2.798], [0.0, 0.0, -2.226], [-1.573, 2.724, -2.226], [3.145, 0.0, -2.226], [1.573, 2.724, -2.226], [0.0, 0.0, -0.334], [-1.573, 2.724, -0.334], [3.145, 0.0, -0.334], [1.573, 2.724, -0.334], [1.573, 4.54, 0.334], [3.145, 1.816, 0.334], [-1.573, 4.54, 0.334], [0.0, 1.816, 0.334], [1.573, 4.54, 2.3], [3.145, 1.816, 2.3], [-1.573, 4.54, 2.3], [0.0, 1.816, 2.3], [0.0, 0.0, 2.872], [-1.573, 2.724, 2.872], [3.145, 0.0, 2.872], [1.573, 2.724, 2.872], [-0.003, 0.004, 4.77], [-1.573, 2.725, 4.77], [3.146, 0.001, 4.771], [1.569, 2.722, 4.768], [1.574, 4.536, 5.424], [3.144, 1.819, 5.423], [-1.576, 4.542, 5.421], [-0.002, 1.819, 5.433], [1.577, 4.528, 7.391], [3.146, 1.819, 7.392], [-1.576, 4.546, 7.39], [-0.005, 1.821, 7.414], [3.153, -0.001, 7.932], [3.139, 5.446, 7.954], [4.707, 2.736, 7.955], [1.578, 2.718, 7.977], [0.026, 5.439, 9.815], [3.13, 5.452, 9.863], [4.694, 2.764, 9.872], [1.579, 2.695, 9.899], [-0.041, 1.815, 10.499], [-1.555, 4.598, 10.504], [1.568, 4.53, 10.557], [3.156, 1.77, 10.594], [2.224, 0.37, 12.83], [4.593, 1.744, 12.848], [1.48, 4.402, 13.05], [0.654, 2.165, 13.126], [3.821, 4.017, 13.137], [3.798, 0.388, 14.877], [-0.64, 3.614, 14.936], [2.539, 2.523, 14.931], [0.068, 0.42, 14.948], [2.202, 0.36, 16.863], [0.666, 2.178, 16.94], [1.469, 4.412, 16.823], [4.612, 1.756, 16.865], [3.808, 3.994, 16.904], [2.547, 2.571, 18.812], [3.816, 0.352, 18.788], [-0.619, 3.612, 18.814], [0.063, 0.337, 18.814], [2.2, 0.348, 20.72], [0.665, 2.172, 20.772], [1.479, 4.414, 20.726], [4.607, 1.758, 20.722], [3.812, 3.989, 20.908], [2.502, 2.527, 22.67], [3.811, 0.357, 22.677], [-0.567, 3.585, 22.672], [0.057, 0.401, 22.672]]}, "structure_relaxed_in_r2scan": {"lattice_angstrom": [[6.291, 0.0, 0.0], [-3.145, 5.448, 0.0], [-2.484, 0.361, 39.084]], "species": ["Ge", "Pd", "Pd", "Pd", "Ge", "Pd", "Pd", "Pd", "Ge", "N", "N", "N", "N", "Ga", "Ga", "Ga", "Ga", "N", "N", "N", "N", "Al", "Al", "Al", "Al", "N", "N", "N", "N", "Ga", "Ga", "Ga", "Ga", "N", "N", "N", "N", "Al", "Al", "Al", "Al", "N", "N", "N", "N", "Ga", "Ga", "Ga", "Ga", "N", "N", "N", "N", "Al", "Al", "Al", "Al", "N", "N", "N", "N", "Ga", "Ga", "Ga", "Ga", "N", "N", "N", "N", "Al", "Al", "Al", "Al", "N", "N", "N", "N", "Ga", "Ga", "Ga", "Ga", "Pd", "Pd", "Pd", "Ge", "Ge", "Ge", "Pd", "Pd", "Pd", "Pd", "Ge", "Pd", "Pd", "Ge", "Pd", "Ge", "Pd", "Pd", "Pd", "Ge", "Pd", "Pd", "Ge", "Pd", "Ge", "Pd", "Pd"], "cartesian_positions_angstrom": [[3.151, 1.812, -14.575], [0.716, 1.479, -14.481], [1.512, 5.322, -14.474], [-2.213, 4.085, -14.485], [0.003, 3.629, -13.575], [4.787, 2.033, -12.568], [2.518, 0.284, -12.574], [2.138, 3.125, -12.57], [6.299, -0.0, -12.368], [3.095, 0.011, -10.478], [4.736, 2.678, -10.476], [1.605, 2.763, -10.476], [3.144, 5.448, -10.477], [-1.558, 4.485, -9.862], [1.516, 4.556, -9.863], [0.042, 1.857, -9.862], [3.146, 1.817, -9.853], [0.014, 1.816, -7.886], [-1.58, 4.53, -7.886], [1.566, 4.553, -7.887], [3.146, 1.817, -7.868], [3.136, 0.004, -7.32], [4.72, 2.716, -7.32], [1.58, 2.731, -7.32], [3.145, 5.449, -7.322], [-0.0, 0.0, -5.422], [-1.57, 2.722, -5.419], [3.142, -0.001, -5.419], [1.573, 2.728, -5.419], [1.571, 4.543, -4.765], [3.145, 1.816, -4.767], [-1.574, 4.538, -4.765], [0.003, 1.817, -4.765], [1.573, 4.54, -2.798], [3.145, 1.816, -2.798], [-1.573, 4.54, -2.798], [0.0, 1.816, -2.798], [0.0, 0.0, -2.226], [-1.573, 2.724, -2.226], [3.145, 0.0, -2.226], [1.573, 2.724, -2.226], [0.0, 0.0, -0.334], [-1.573, 2.724, -0.334], [3.145, 0.0, -0.334], [1.573, 2.724, -0.334], [1.573, 4.54, 0.334], [3.145, 1.816, 0.334], [-1.573, 4.54, 0.334], [0.0, 1.816, 0.334], [1.573, 4.54, 2.3], [3.145, 1.816, 2.3], [-1.573, 4.54, 2.3], [0.0, 1.816, 2.3], [0.0, 0.0, 2.872], [-1.573, 2.724, 2.872], [3.145, 0.0, 2.872], [1.573, 2.724, 2.872], [-0.0, 0.004, 4.768], [-1.571, 2.726, 4.768], [3.149, 0.0, 4.768], [1.574, 2.721, 4.766], [1.577, 4.535, 5.424], [3.147, 1.818, 5.425], [-1.573, 4.543, 5.422], [0.001, 1.819, 5.432], [1.583, 4.528, 7.383], [3.153, 1.817, 7.387], [-1.574, 4.549, 7.382], [0.002, 1.824, 7.4], [3.158, -0.005, 7.938], [3.142, 5.452, 7.961], [4.716, 2.738, 7.961], [1.586, 2.717, 7.983], [0.041, 5.426, 9.815], [3.131, 5.464, 9.856], [4.708, 2.774, 9.864], [1.602, 2.69, 9.892], [-0.026, 1.827, 10.521], [-1.56, 4.608, 10.524], [1.589, 4.52, 10.582], [3.18, 1.763, 10.597], [2.212, 0.361, 12.839], [4.564, 1.735, 12.876], [1.456, 4.406, 13.082], [0.633, 2.16, 13.129], [3.796, 4.015, 13.102], [3.781, 0.391, 14.908], [-0.656, 3.619, 14.942], [2.52, 2.523, 14.946], [0.055, 0.411, 14.959], [2.19, 0.356, 16.89], [0.657, 2.171, 16.949], [1.46, 4.404, 16.844], [4.61, 1.759, 16.878], [3.798, 3.99, 16.92], [2.545, 2.568, 18.809], [3.814, 0.355, 18.804], [-0.611, 3.621, 18.81], [0.051, 0.324, 18.814], [2.189, 0.341, 20.726], [0.661, 2.173, 20.712], [1.49, 4.412, 20.738], [4.602, 1.771, 20.724], [3.811, 3.989, 20.949], [2.468, 2.491, 22.66], [3.808, 0.36, 22.685], [-0.514, 3.576, 22.661], [0.038, 0.446, 22.66]]}}], "run_times": ["structure search with the learned potential PET-MAD, 2 runs (108 to 224 atoms): 625 to 1,328 s each on 16 vCPUs (AMD EPYC).", "r²SCAN relaxation in our DFT code, 2 runs (108 to 224 atoms): 202 to 487 s each on 16 vCPUs (Intel Xeon).", "r²SCAN single point in our DFT code (224 atoms): 1,055 s on 60 vCPUs (Intel Xeon).", "r²SCAN single point in our DFT code (108 atoms): 182 s on 16 vCPUs (AMD EPYC)."]}